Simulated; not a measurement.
{"formula": "Cs2KMnF6", "space_group": "I4/mmm", "property": "the elastic constants, and the bulk, shear and Young's moduli", "method": {"name": "small strains, starting from the crystal as relaxed in r²SCAN+U (U = 1.7 eV on Mn)", "program": "our DFT code", "run_in": "r²SCAN+U", "as_run": ["Our DFT code strained the relaxed crystal, in r²SCAN+U."], "by_quantity": ["elastic constant C₁₁, elastic constant C₁₂, elastic constant C₁₃, elastic constant C₃₃, elastic constant C₄₄, elastic constant C₆₆: r²SCAN+U; in the listed cell's axes, as a mean over any domains of the calculated I4/mmm structure"], "in_general": "The cell is strained slightly along each independent direction, its atoms are relaxed, and the elastic constants are read from the stresses, in the ground state's own method and magnetic order. The moduli are Hill's means for a dense polycrystal at 0 K. They say how a perfect crystal gives at first, and nothing of when it yields or breaks. Our DFT code, VASP or ABINIT gives the forces and stresses, and our own scripts fit the constants to them. Outside our DFT code they also relax the atoms, and they correct VASP's stress for its cutoff."}, "notes": ["Our DFT code strained the relaxed crystal, in r²SCAN+U."], "structure": {"cell": {"a": 6.293, "c": 9.332}, "sites": [["Cs", "4d", 0, 0.5, 0.25], ["K", "2a", 0, 0, 0], ["Mn", "2b", 0, 0, 0.5], ["F", "4e", 0, 0, 0.2743], ["F", "8h", 0.2893, 0.2893, 0]], "relaxed_in": "r²SCAN+U (U = 1.7 eV on Mn)", "starting_structure": "a calculated one from the Materials Project"}, "values": {"bulk_modulus_in_GPa": 39, "shear_modulus_in_GPa": 19, "Young's_modulus_in_GPa": 48}, "notes_on_the_results": {"notes": ["Elastic constants in GPa (atoms relaxed under strains of about 1%, x along a and y in the plane of a and b): C₁₁ = 63.6, C₁₂ = 34.3, C₁₃ = 20.6, C₃₃ = 74.2, C₄₄ = 15.5, C₆₆ = 22.8.", "A polycrystal, by Hill's mean: bulk modulus 39.1 GPa, shear modulus 18.6 GPa, Young's modulus 48.1 GPa, Poisson's ratio 0.30."]}, "run_times": {"this_calculation": ["Our DFT code, r²SCAN+U relaxation in a fixed cell for the elastic constants, 5 runs (10 atoms, 5×5×5 k-mesh, spin-polarised): from 6 s (1 step) to 29 s (5 steps) on 16 vCPUs, summing to 85 s."]}}